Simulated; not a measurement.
{"formula": "RbSrMnBr5", "space_group": "C2/c", "property": "relaxed structure and formation energy", "method": {"name": "r²SCAN+U+rVV10 (U = 1.7 eV on Mn)", "program": "dft", "known_error": "On oxides and halides with a U in our tests, it missed measured formation enthalpies by 0.03 eV per atom and volumes by 2% on average. Its competing phases and elements may have used any of our builds. Put on one zero, their energies agreed within 0.13 meV per atom in nine of ten, but about one magnetic run in fifty ended in another state."}, "notes": ["A learned potential took the relaxation's first steps, and DFT finished it. No distortion of lower symmetry was looked for, except any that an order of spins or orbitals brings, so the crystal may be unstable against one.", "The hull is built from a list of measured and predicted phases of these elements, in the same method. Most of those were relaxed by a learned potential and then loosely by DFT, which in a few left the potential's cell as it was.", "The energies of the metals with a U, and of O₂, F₂ and Cl₂, each have a shift that is fitted to measured formation enthalpies.", "A label such as Br1 counts that element's sites, in the structure's order.", "The formation energy is relative to bcc Rb, fcc Sr (ferromagnetic in r²SCAN+rVV10, unlike the real metal; the moments lower that metal by about 8 meV per Sr atom), Mn's fitted energy and solid Br₂.", "Our list of phases has no other structure of this formula, so none was compared.", "In our tests on five chlorides and bromides, the gap in r²SCAN with a U was up to 1.5 eV too narrow.", "r²SCAN+U+rVV10 can choose the wrong magnetic order, or give one to a crystal that really has none."], "caution": "Some of these results are doubtful; see the notes after them.", "structure": {"cell": {"a": 9.537, "b": 13.017, "c": 10.379, "beta": 112.29}, "sites": [["Rb", "4e", 0, 0.3561, 0.25], ["Sr", "4a", 0, 0, 0], ["Mn", "4e", 0, 0.683, 0.25], ["Br", "4e", 0, 0.102, 0.25], ["Br", "8f", 0.1288, 0.2092, 0.6271], ["Br", "8f", 0.1723, 0.4294, 0.9457]], "relaxed_in": "r²SCAN+U+rVV10 (U = 1.7 eV on Mn)", "before_relaxation": {"source": "a calculated one from the Alexandria database", "space_group": "C2/c", "cell": {"a": 9.839, "b": 13.205, "c": 10.846, "beta": 113.29}, "sites": [["Rb", "4e", 0, 0.3472, 0.25], ["Sr", "4a", 0, 0, 0], ["Mn", "4e", 0, 0.6828, 0.25], ["Br", "4e", 0, 0.0921, 0.25], ["Br", "8f", 0.1178, 0.2105, 0.6274], ["Br", "8f", 0.1721, 0.4327, 0.929]]}}, "values": {"formation_energy_eV_per_atom": -1.827, "energy_above_hull_meV_per_atom": 78, "band_gap_eV": 4.26, "gap_is_direct": true, "least_direct_gap_eV": 4.26, "density_g_per_cm3": 3.5, "volume_Å3_per_atom": 37.26, "magnetic_order": "ferromagnetic", "kind_of_order_is_decided_in_this_method": false, "net_moment_μB_per_formula_unit": 5.0, "dimensions_of_bonding": 3, "is_polar": false, "nearest_neighbours_Å": {"Mn–Br": 2.51, "Sr–Br": 2.91, "Rb–Br": 3.31}, "neighbours": {"Rb": "9 Br (5 at 3.31 to 3.48 and 4 at 4.10 to 4.19 Å)", "Sr": "6 Br (2 at 2.91, 2 at 3.07 and 2 at 3.10 Å) [SrBr₆ octahedron, angles 81 to 99°]", "Mn": "4 Br (2 at 2.51 and 2 at 2.54 Å) [MnBr₄ tetrahedron, angles 102 to 116°]", "Br1": "2 Sr at 2.91 Å (126° apart) and 1 Rb at 3.31 Å", "Br2": "1 Mn at 2.51 Å, 1 Sr at 3.07 Å and 2 Rb at 3.38 and 4.10 Å", "Br3": "1 Mn at 2.54 Å, 1 Sr at 3.10 Å and 2 Rb at 3.48 and 4.19 Å"}, "lowest_mixture_of_other_formulas": [{"formula": "RbSr2Br5", "space_group": "P2_1/c", "share_of_atoms": 0.5, "formation_energy_eV_per_atom": -2.347, "structure_is_from": "the Materials Project"}, {"formula": "RbMnBr3", "space_group": "Pnma", "share_of_atoms": 0.312, "formation_energy_eV_per_atom": -1.585, "structure_is_by_analogy": true}, {"formula": "MnBr2", "space_group": "P-3m1", "share_of_atoms": 0.188, "formation_energy_eV_per_atom": -1.26}], "energy_above_that_mixture_meV_per_atom": 78}, "notes_on_the_results": {"notes": ["The lowest orders that were compared lie within 1 meV per magnetic atom of each other, so in this method the crystal would order only below about 10 K, if at all, unless other pairs of spins couple more strongly.", "Through its 6 Br, Sr shares corners with 2 Sr (Sr–Br–Sr 126°) and 4 Mn. Through its 4 Br, Mn shares corners with 4 Sr. That count leaves out Rb.", "The magnetic order is undecided, since the lowest states are too close to rank with confidence.", "The gap depends on the order: in r²SCAN+U+rVV10 and on the same k-points, another state, with opposed spins and no net moment, has a gap that is 0.28 eV wider.", "Occupations of the d shells' natural orbitals, out of 1 for each spin, with U = 1.7 eV on Mn: Mn, majority 1.00 × 5 and minority 0.08, 0.07, 0.06, 0.03 × 2.", "The band gap is direct, at Γ. Both edges of the gap belong to the majority spin."]}, "run_times": {"relaxation_and_ground_state": ["The learned potential PET-OMat, first guess at the structure, which DFT may not use (16 atoms): 6 s on 4 vCPUs (AMD EPYC).", "r²SCAN+U+rVV10 single point, 13 runs (spin-polarised): from 5 s (16 atoms, 18 k-points, light settings) to 21 s (32 atoms, 12 k-points, light settings) on 16 vCPUs (Intel Xeon), summing to 3.0 min.", "r²SCAN+U+rVV10 single point (16 atoms, 16 k-points, spin-polarised, light settings): 29 s on 4 vCPUs (Intel Xeon).", "r²SCAN+U+rVV10 relaxation, 3 runs (16 atoms, spin-polarised): from 24 s to 30 s (both of those: 84 k-points, 2 steps) on 16 vCPUs (Intel Xeon), summing to 82 s.", "r²SCAN+U+rVV10 single point with band energies, 2 runs (16 atoms, 84 k-points, spin-polarised): 18 s (bands at 5 k-points) and 33 s (bands at 58 k-points) on 16 vCPUs (Intel Xeon).", "Together these used 86 vCPU-minutes."]}}